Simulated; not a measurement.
{"formula": "Cu2HgSiTe2Se2", "space_group": "Fmm2", "property": "surface energy and band edges", "of": {"face": "(0 1 0)", "terminations": ["Te, with 2 Cu at 0.21 Å beneath it as cut", "HgSiSe2, with Te at 1.91 Å beneath it as cut"]}, "method": {"name": "r²SCAN+rVV10 on a slab", "program": "dft"}, "notes": ["The cut breaks 4.2 Cu–Se (2.42 Å), 2.1 Hg–Te (2.76 Å) and 2.1 Si–Te (2.52 Å) bonds per nm², for the two new faces together.", "The slab's two sides differ, so its energy and stress are their means, and any pair of numbers is in the order of the terminations.", "The slab is bare and stoichiometric. A learned potential (PET-OMat) chose its cut.", "The values leave out spin–orbit coupling.", "The remaining notes are on the crystal's structure and ground state.", "r²SCAN+rVV10 puts Cu's and Ag's filled d levels too high, so such a compound's gap is typically 0.6 to 1.1 eV too narrow, and can close.", "With spin–orbit coupling a gap in r²SCAN+rVV10 is usually too narrow, so it needn't be nearer the real one than the gap without."], "caution": "Some of these results are doubtful; see the notes after them.", "structure": {"cell": {"a": 8.385, "b": 8.45, "c": 11.228}, "sites": [["Cu", "8b", 0.25, 0.25, 0], ["Hg", "4a", 0, 0, 0.2388], ["Si", "4a", 0, 0, 0.7257], ["Te", "8c", 0, 0.2257, 0.873], ["Se", "8d", 0.2225, 0, 0.6039]], "relaxed_in": "r²SCAN+rVV10", "starting_structure": "a calculated one from the Open Quantum Materials Database", "slab": {"atoms": 40, "thickness_A": 21.1, "surface_cell": {"a": 7.01, "b": 7.01, "gamma": 106.5}}}, "values": {"mean_surface_energy_J_per_m2": null, "ionisation_energy_eV": null, "electron_affinity_eV": null}, "ground_state": {"method": "r²SCAN+rVV10", "program": "dft", "energy_above_hull_meV_per_atom": 37, "magnetic_order": "none"}, "notes_on_the_results": {"notes": ["As cut, the slab seems to have an electric field inside, from a polar cut or from charge that passes between its sides, and it wasn't relaxed. Another termination of this face needn't have one. Such a field tilts a slab's levels, and makes its energy depend on its thickness. So its figures are unreliable, and none is given as a value."], "on_the_method": {"known_error": "None applies, since it gives no value."}}, "run_times": {"this_property": ["The learned potential PET-OMat, first guess at the structure, which DFT may not use (8 atoms): 8 s on 4 vCPUs (AMD EPYC).", "The learned potential PET-OMat, screening and relaxations of candidate slabs, 4 runs (at most 128 atoms): from 68 s (1 face) to 5.2 min (13 faces) on 16 vCPUs (AMD EPYC), summing to 10 min.", "r²SCAN+rVV10 single point, 26 runs: from 17 s (32 atoms, 6 k-points, cell with vacuum) to 4.1 min (64 atoms, 40 k-points, cell with vacuum) on 16 vCPUs (AMD EPYC), summing to 30 min.", "r²SCAN+rVV10 single point, 5 runs: from 14 s (8 atoms, 150 k-points) to 47 s (24 atoms, 9 k-points, cell with vacuum) on 4 vCPUs (AMD EPYC), summing to 2.3 min.", "r²SCAN+rVV10 relaxation in a fixed cell, 6 runs (cell with vacuum): from 49 s (24 atoms, 16 k-points, 7 steps) to 3.1 min (64 atoms, 12 k-points, 6 steps) on 16 vCPUs (AMD EPYC), summing to 11 min.", "r²SCAN+rVV10 single point with band energies, 3 runs (cell with vacuum): from 81 s (40 atoms, 16 k-points, bands at 20 k-points) to 3.9 min (64 atoms, 12 k-points, bands at 17 k-points) on 16 vCPUs (AMD EPYC), summing to 7.6 min.", "r²SCAN+rVV10 single point with band energies, 2 runs (8 atoms, bands at 1 k-point): 9 s (75 k-points) and 10 s (5×5×5 k-mesh) on 4 vCPUs (AMD EPYC).", "HSE06 single point with band energies (8 atoms, 75 k-points, bands at 1 k-point): 24 s on 16 vCPUs (AMD EPYC).", "HSE06 single point (8 atoms, 75 k-points): 37 s on 16 vCPUs (AMD EPYC).", "HSE06 single point with band energies (8 atoms, 75 k-points, bands at 4 k-points): 34 s on 16 vCPUs (AMD EPYC).", "HSE06 single point, 3 runs (cell with vacuum): from 90 s (24 atoms, 9 k-points) to 4.8 min (48 atoms, 6 k-points) on 16 vCPUs (AMD EPYC), summing to 8.1 min.", "Together these used 18 vCPU-hours.", "These runs were for 7 cuts of its faces together."]}}